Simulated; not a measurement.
{"formula": "RbAgCuF6", "space_group": "C2", "property": "band gap", "method": {"name": "HSE06, without phonons or spin–orbit coupling", "program": "dft", "known_error": "In our tests on 44 magnetic insulators of 3d metals, HSE06 missed the measured gap, mostly an edge of absorption, by 0.7 eV on average, and was usually too wide."}, "notes": ["Whether the gap is direct is judged in the zone of the magnetic cell, which is twice as large as the crystal's primitive cell and folds its bands.", "Excitations within a partly filled d shell can absorb light far below this gap.", "The remaining notes are on the crystal's structure and ground state.", "r²SCAN can choose the wrong magnetic order, or give one to a crystal that really has none."], "caution": "The crystal's structure or ground state is in some doubt; see the notes after the results.", "values": {"band_gap_eV": 2.54, "gap_type": "indirect", "least_direct_gap_eV": 2.64}, "structure": {"cell": {"a": 5.651, "b": 9.433, "c": 5.919, "beta": 91.24}, "sites": [["Rb", "2a", 0, 0, 0], ["Ag", "2b", 0, 0.3282, 0.5], ["Cu", "2b", 0, 0.6618, 0.5], ["F", "4c", 0.1222, 0.5079, 0.683], ["F", "4c", 0.1341, 0.7927, 0.6973], ["F", "4c", 0.2098, 0.1685, 0.6634]], "relaxed_in": "r²SCAN", "starting_structure": "a calculated one from the Alexandria database"}, "ground_state": {"method": "r²SCAN", "program": "dft", "energy_above_hull_meV_per_atom": 44, "band_gap_eV": 0.77, "magnetic_order": "antiferromagnetic", "kind_of_order_is_decided_in_this_method": false}, "notes_on_the_results": {"notes": ["The remaining notes are on the crystal's structure and ground state.", "The magnetic order is undecided, since the lowest states are too close to rank with confidence.", "The gap depends on the order: in r²SCAN and on the same k-points, another state, with a net moment of 1.0 μB per formula unit, has a gap that is 0.16 eV wider."]}, "run_times": {"this_property": ["HSE06 single point with band energies (18 atoms, 24 k-points, bands at 4 k-points, spin-polarised): 45 s on 16 vCPUs (Intel Xeon)."]}}